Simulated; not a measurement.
{"formula": "Rb2ZnSnF6", "space_group": "Fm-3m", "property": "refractive index and optical absorption", "method": {"name": "r²SCAN by independent particles, moved to HSE06's gap, without excitons, local fields, phonons or spin–orbit coupling", "program": "dft", "known_error": "In our tests on 54 crystals with direct gaps over 1.2 eV, it missed the refractive index measured below the gap by 3% on average, while Abbe numbers were about a quarter too high, and absorption near the edge was often only half the measured."}, "notes": ["The onsets rest on HSE06's gap, which is too narrow in such halides, and leave out excitons, which lower a real edge and so take back part of that error. In our tests on five, that gap lay from 1.5 eV under the measured edge of absorption to 0.3 above it.", "Coordinates of k are in the reciprocal axes of the conventional cell.", "The remaining notes are on the crystal's structure and ground state.", "The gap of a halide in r²SCAN is typically 25 to 35% too narrow, by our tests."], "values": {"refractive_index_at_long_wavelengths": 1.65, "electronic_permittivity": 2.73, "refractive_index_at_589_nm": 1.69, "abbe_number": 26, "onset_of_direct_absorption_at_1_per_μm_eV": 5.11, "onset_above_band_gap_eV": 0.64, "onset_of_direct_absorption_at_10_per_μm_eV": 5.11, "direct_absorption_at_589_nm_per_μm": 0, "efficiency_of_an_ideal_solar_cell_0.5_μm_thick_by_direct_absorption_percent": 0.0}, "structure": {"cell": {"a": 8.771}, "sites": [["Rb", "8c", 0.25, 0.25, 0.25], ["Zn", "4a", 0, 0, 0], ["Sn", "4b", 0.5, 0.5, 0.5], ["F", "24e", 0.232, 0, 0]], "relaxed_in": "r²SCAN", "starting_structure": "a calculated one from the Alexandria database"}, "ground_state": {"method": "r²SCAN", "program": "dft", "energy_above_hull_meV_per_atom": 76, "magnetic_order": "none"}, "notes_on_the_results": {"notes": ["Every transition is moved up by 0.82 eV, which makes the least direct gap 5.11 eV, as in HSE06. The band gap in HSE06 is 4.48 eV, and without phonons nothing is absorbed between the two.", "The transition across r²SCAN's least direct gap, at a point near k = (0.61, 0.44, 0.44), is allowed: its Kane energy 2|p|²/m is 2.75 eV, as a mean over polarisations.", "Up to 12 eV, the mean ε₂, smoothed by 0.1 eV, has peaks of 5.2 at 5.3 eV, 2.7 at 6.0 eV, 2.8 at 8.5 eV and 1.4 at 11.1 eV."]}, "run_times": {"this_property": ["HSE06 single point with band energies (10 atoms, 3×3×3 k-mesh, bands at 4 k-points): 12 s on 16 vCPUs (Intel Xeon).", "r²SCAN single point with independent-particle optics (10 atoms, 5×5×5 k-mesh, 78 bands, k·p interpolation between the k-points): 23 s on 4 vCPUs (Intel Xeon).", "r²SCAN single point with independent-particle optics (10 atoms, 5×5×5 k-mesh, 1 k-point for the optics, 20 empty bands): 10 s on 4 vCPUs (Intel Xeon).", "Together these used 5.4 vCPU-minutes."]}}